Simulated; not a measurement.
{"formula": "LaIr2Al3", "space_group": "C2/m", "property": "optical response and colour of a metal", "method": {"name": "r²SCAN", "program": "dft", "known_error": "In our tests on 21 metals, its reflectance near 633 nm missed the measured one by 4 percentage points in the median, but by 19 to 28 in copper, TiN and AuAl₂, and in an earlier test by 38 in VN."}, "notes": ["The spectrum is that of independent particles, without local fields or spin–orbit coupling. The free electrons' damping isn't calculated, but taken as 0.1 eV. The transitions between bands are smeared by 0.1 eV, and their lifetimes, which would smooth peaks and dips, are left out.", "A reflectance is a flat surface's at normal incidence, and the colour is that of its mirror reflection in daylight. They and ε are means over polarisations. The film is free-standing and has that mean ε, and the sunlight is AM1.5G. The sphere is far smaller than the wavelength, and a value for a range is a mean over photon energy.", "r²SCAN misplaces the f levels of La, so the transitions from or to them are unreliable.", "The lowest plasmon is taken as the first energy at which ε₁ rises through zero with an ε₂ under 2, or under 5 if that zero is sharp. The strongest peak of energy loss can lie far higher. Over 8 eV ε₁ often grazes zero, so the plasmon can be many eV wide, and another zero could have counted. Its energy hasn't been tested against measurement."], "structure": {"cell": {"a": 16.507, "b": 4.149, "c": 10.091, "beta": 105.91}, "sites": [["La", "2a", 0, 0, 0], ["La", "4i", 0.1615, 0, 0.713], ["Ir", "4i", 0.1902, 0, 0.1292], ["Ir", "4i", 0.3633, 0, 0.5446], ["Ir", "4i", 0.474, 0, 0.2284], ["Al", "2d", 0, 0.5, 0.5], ["Al", "4i", 0.0491, 0, 0.3441], ["Al", "4i", 0.2166, 0, 0.398], ["Al", "4i", 0.3226, 0, 0.0302], ["Al", "4i", 0.3707, 0, 0.7885]], "relaxed_in": "r²SCAN", "starting_structure": "a calculated one from the Alexandria database"}, "values": {"unscreened_plasma_energy_of_free_electrons_eV": 3.46, "least_unscreened_plasma_energy_over_polarisations_eV": 2.02, "polarisation_of_plasmon_and_onset": "in the direction in which the crystal conducts best", "lowest_plasmon_eV": 15.41, "interband_onset_eV": null, "reflectance_percent": {"450 nm": 47, "550 nm": 54, "633 nm": 59, "650 nm": 59}, "permittivity_at_633_nm": {"ε1": -4.9, "ε2": 16}, "interband_ε2": {"0.5 eV": 82, "0.75 eV": 57, "1 eV": 47, "1.25 eV": 34, "1.5 eV": 26, "2 eV": 16, "3 eV": 12, "5 eV": 7.8}, "plasmonic_quality_−ε1/ε2_at_633_nm": 0.31, "colour_CIELAB": {"L*": 79, "a*": 2, "b*": 7, "C*": 8}, "sunlight_absorbed_by_an_opaque_piece_percent": 38, "daylight_through_a_10_nm_film_percent": 30, "width_of_hyperbolic_range_eV": 0.0, "absorption_of_a_small_sphere_in_water_um2_per_um3": {"400 to 700 nm": 20, "700 to 1350 nm": 4.6}, "mean_interband_ε2_from_800_to_2500_nm": 47}, "ground_state": {"method": "r²SCAN", "program": "dft", "energy_above_hull_meV_per_atom": 46, "magnetic_order": "none"}, "notes_on_the_results": {"notes": ["The free electrons' plasma energy is 3.46 eV (5.1 along b, 2.4 at 19° from c and 2.0 at 35° from a). The plasmon is given for light polarised in the direction in which the crystal conducts best. That polarisation's ε₁ first rises through zero at 3.90 eV, but with an ε₂ of 7.1 that is too damped to count as a plasmon. The lowest zero that is sharp, or has little loss, is the plasmon at 15.41 eV.", "For light polarised in the direction in which the crystal conducts best, the ε₂ of the transitions between bands is already over 1 at 0.3 eV, the lowest energy that is looked at, so no onset is given. A clear window, in which it stays under 1 just above the plasmon, is looked for only where the plasmon lies under 5 eV.", "At 633 nm, by axis, ε is −9.2 + 14i along b, −8.9 + 16i at 31° from a and 3.3 + 18i at 47° from c. Depending on the polarisation, the reflectance runs from 49 to 64%, a contrast of 15 points.", "The absorption of a small sphere of it in water has no strong, clear peak between 0.5 and 5 eV, but rises to 58 μm² per μm³ by 5 eV. The sphere's plasmon needs ε₁ near −3.5 and a small ε₂.", "From 3.83 eV to 5.65 eV, ε₁ is negative for one polarisation and positive for another, and that is the widest of several such stretches. But to count as hyperbolic it has to be larger in size than ε₂ in both, and no such range is 0.05 eV wide. Within that stretch it comes nearest at 4.04 eV, where ε is −1.1 + 8.0i nearly perpendicular to the bc plane and 0.97 + 7.6i at 9° from c.", "The remaining notes are on the crystal's structure and ground state.", "Another structure of this formula, one from Alexandria in space group Cmcm, lies 35 meV per atom below the crystal."]}, "run_times": {"this_property": ["r²SCAN single point with independent-particle optics (18 atoms, 225 k-points, 248 bands, k·p interpolation between the k-points): 88 s on 16 vCPUs (AMD EPYC)."]}}